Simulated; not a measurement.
{"formula": "LaPt2Zn4", "space_group": "P4_2/mnm", "property": "plasma frequency and Fermi velocity", "method": {"name": "r²SCAN", "program": "The DFT code and BoltzTraP2 26.3.1", "known_error": "In our tests on 28 metals, its plasma frequencies missed the measured ones by 13% in the median and were mostly too high, most of all in the magnets Fe and FeSn, at 1.7 and 2.6 times the measured."}, "notes": ["BoltzTraP2 interpolated the bands from 3718 irreducible k-points. The sums over the Fermi surface are at 300 K, without spin–orbit coupling. The plasma frequency is Drude's, unscreened. All electrons are taken to have one mean free path λ, which isn't calculated. Correlations that make electrons heavier are left out."], "structure": {"cell": {"a": 7.629, "c": 4.227}, "sites": [["La", "2a", 0, 0, 0], ["Pt", "4f", 0.2792, 0.2792, 0], ["Zn", "8i", 0.1485, 0.592, 0]], "relaxed_in": "r²SCAN", "starting_structure": "a calculated one from the Alexandria database"}, "values": {"plasma_frequency_eV": 4.6, "rms_fermi_velocity_1e5_m_per_s": 5.92, "resistivity_times_mean_free_path_1e-16_ohm_m2": 14.8, "lowest_plasma_frequency_eV": 4.23, "highest_plasma_frequency_eV": 5.26, "resistivity_times_mean_free_path_along_best_axis_1e-16_ohm_m2": 11.8, "resistivity_times_mean_free_path_along_worst_axis_1e-16_ohm_m2": 17.0}, "ground_state": {"method": "r²SCAN", "program": "dft", "energy_above_hull_meV_per_atom": 0, "magnetic_order": "none"}, "notes_on_the_results": {"notes": ["The plasma frequency is 4.23 eV in the ab plane and 5.26 along c, with a root mean square of 4.60. On their own k-mesh, these sums have 0.41 states per eV and atom at the Fermi level.", "The resistivity times λ is 17.0 × 10⁻¹⁶ Ω m² in the ab plane and 11.8 along c, with a harmonic mean of 14.8."]}, "run_times": {"this_property": ["r²SCAN single point with band energies, 14 runs (14 atoms, 225 k-points): from 10 s (bands at 42 k-points) to 63 s (bands at 1,239 k-points) on 16 vCPUs (AMD EPYC), summing to 7.4 min.", "BoltzTraP2, band interpolation and Boltzmann transport, 5 runs (14 atoms): from 5 s (7 bands, 42 irreducible k-points) to 22 s (8 bands, 1,395 irreducible k-points) on 4 vCPUs (AMD EPYC), summing to 55 s.", "BoltzTraP2, band interpolation and Boltzmann transport (14 atoms, 8 bands, 3,718 irreducible k-points): 68 s on 32 vCPUs (AMD EPYC).", "Together these used 2.6 vCPU-hours."]}}